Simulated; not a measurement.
{"formula": "CrF6", "space_group": "R-3", "property": "band gap", "method": {"name": "HSE06, without phonons or spin–orbit coupling, but for the values that name the coupling", "program": "dft", "known_error": ""}, "notes": ["Coordinates of k are in the reciprocal axes of the conventional cell."], "structure": {"cell": {"a": 4.737, "c": 13.001}, "sites": [["Cr", "3a", 0, 0, 0], ["F", "18f", 0.0035, 0.2992, 0.0767]], "relaxed_in": "r²SCAN+rVV10", "starting_structure": "a calculated one from the Materials Project"}, "values": {"band_gap_eV": 3.39, "gap_type": "indirect", "valence_top_at": "zone-boundary point k = (0, 0.5, 1)", "conduction_bottom_at": "Γ", "least_direct_gap_eV": 3.45, "least_direct_gap_at": "zone-boundary point k = (0, 0.5, 1)", "band_gap_with_spin_orbit_eV": 3.38}, "ground_state": {"method": "r²SCAN+rVV10", "program": "dft", "energy_above_hull_meV_per_atom": 0, "band_gap_eV": 2.11, "magnetic_order": "none"}, "notes_on_the_results": {"notes": ["The gap with spin–orbit coupling is HSE06's, less the 0.01 eV that the coupling takes from the gap in r²SCAN on this structure."]}, "run_times": {"this_property": ["HSE06 single point with band energies (7 atoms, 100 k-points, bands at 4 k-points): 9 s on 16 vCPUs (Intel Xeon).", "r²SCAN single point, 2 runs (7 atoms): 2 s (100 k-points) and 15 s (448 k-points) on 4 vCPUs.", "r²SCAN single point with band energies, 2 runs (7 atoms, 100 k-points): 5 s (bands at 56 k-points) and 18 s (bands at 146 k-points) on 4 vCPUs.", "r²SCAN+SOC single point with band energies (7 atoms, 100 k-points, with a search for the band edges over many further k-points): 10 s on 16 vCPUs (Intel Xeon).", "Together these used 7.7 vCPU-minutes.", "Of these, the runs added for a study of the band edges with spin–orbit coupling (methods run: r²SCAN, r²SCAN+SOC) used 5.3 vCPU-minutes.", "A calculation may also rest on runs that weren't added for it."]}}